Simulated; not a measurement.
{"series": "Hf0.25Zr0.75O2 with 2n Sc on cation sites and n anion vacancies, in a cell of 32 formula units, stress-free", "what_changes": "the number n", "about": "These values are gathered from the members' own records, and the series may have further members that aren't given here. A pair of members is compared in the methods that have both. The methods disagree on it if two put it in opposite orders, each by more than any stated margin, and it's otherwise too close to tell if one is within that margin. Signs are counted likewise. A percentage is null where the mean size is within the margin. Agreement between methods doesn't show that they're right.", "quantities": [{"quantity": "the monoclinic (P2₁/c) phase's energy over the polar phase's, in meV per formula unit", "methods_and_checks": ["DFT, from structures that the learned potential PET-MAD proposed. Each semilocal functional has its own relaxations, and any other method is a single point on those of r²SCAN+rVV10. The nearest checks against measurements follow, for r²SCAN+rVV10. The tetragonal phase's energy over the monoclinic's at 0 K, against the heats of that change in hot HfO2 and ZrO2: 28% too high on 2 values (mark 30%); the change is 98% off. This missed our marks. Whether the dopants with which one lab found a high remanent polarisation (Y, La, Sr, Ba, Nd, Sm and Er) favour polar over monoclinic HfO2, at 6.25%, more than those with a low one (Al, Ga, In, Mg, Co and Ni): 42 of 42 pairs go the right way. This met our marks. The order within either group wasn't tested. Which way HfO2's phases move with more Y, Sr, Ba, Mg or Ce, against experiment: 5 of 6 go the right way. This met our marks. The wrong one is Mg's."], "members": [{"member": "n = 0 (Zr24Hf8O64)", "r²SCAN+rVV10": -36.4, "r²SCAN": -52.9, "PBEsol": -54.5, "LDA": -41.7, "HSE06": -63.9}, {"member": "n = 1 (Zr23Hf7Sc2O63)", "r²SCAN+rVV10": -37.9, "r²SCAN": -53.6, "PBEsol": -54.6, "LDA": -42.0, "HSE06": -65.3}, {"member": "n = 2 (Zr21Hf7Sc4O62)", "r²SCAN": -48.4, "PBEsol": -48.2, "LDA": -32.4, "HSE06": -59.4}]}, {"quantity": "the tetragonal (P4₂/nmc) phase's energy over the polar phase's, in meV per formula unit", "methods_and_checks": ["DFT, from structures that the learned potential PET-MAD proposed. Each semilocal functional has its own relaxations, and any other method is a single point on those of r²SCAN+rVV10. The nearest checks against measurements follow, for r²SCAN+rVV10. The tetragonal phase's energy over the monoclinic's at 0 K, against the heats of that change in hot HfO2 and ZrO2: 28% too high on 2 values (mark 30%); the change is 98% off. This missed our marks. Whether the dopants with which one lab found a high remanent polarisation (Y, La, Sr, Ba, Nd, Sm and Er) favour polar over monoclinic HfO2, at 6.25%, more than those with a low one (Al, Ga, In, Mg, Co and Ni): 42 of 42 pairs go the right way. This met our marks. The order within either group wasn't tested. Which way HfO2's phases move with more Y, Sr, Ba, Mg or Ce, against experiment: 5 of 6 go the right way. This met our marks. The wrong one is Mg's."], "members": [{"member": "n = 0 (Zr24Hf8O64)", "r²SCAN+rVV10": 40.3, "r²SCAN": 43.3, "PBEsol": 38.2, "LDA": 24.6, "HSE06": 42.8}, {"member": "n = 1 (Zr23Hf7Sc2O63)", "r²SCAN+rVV10": 19.5, "r²SCAN": 25.1, "PBEsol": 19.0, "LDA": 1.8, "HSE06": 25.0}, {"member": "n = 2 (Zr21Hf7Sc4O62)", "r²SCAN": 4.4, "PBEsol": -2.6, "LDA": -20.1}]}, {"quantity": "the polar phase's gap, in eV", "methods_and_checks": ["DFT, from structures that the learned potential PET-MAD proposed. Each semilocal functional has its own relaxations, and any other method is a single point on those of r²SCAN+rVV10. The gap counts a defect's level. The nearest checks against measurements follow. The HSE06 gap, against a film of Hf0.5Zr0.5O2: 6% too high on 1 value (mark 10%). This met our marks."], "members": [{"member": "n = 0 (Zr24Hf8O64)", "r²SCAN+rVV10": 4.49, "r²SCAN": 4.48, "PBEsol": 3.95, "LDA": 3.97, "HSE06": 5.62}, {"member": "n = 1 (Zr23Hf7Sc2O63)", "r²SCAN+rVV10": 3.87, "r²SCAN": 3.94, "PBEsol": 3.47, "LDA": 3.43, "HSE06": 5.01}, {"member": "n = 2 (Zr21Hf7Sc4O62)", "r²SCAN+rVV10": 4.07, "r²SCAN": 4.1, "PBEsol": 3.62, "LDA": 3.68, "HSE06": 5.21}], "agreement": {"margin": 0.03, "all methods": {"on_each_member's_sign": {"agree": 3, "disagree": 0}, "on_each_pair's_order": {"agree": 3, "disagree": 0}}, "r²SCAN against r²SCAN+rVV10": {"on_each_member's_sign": {"agree": 3, "disagree": 0}, "on_each_pair's_order": {"agree": 3, "disagree": 0}, "mean_difference": 0.03, "mean_absolute_difference_as_percent_of_the_mean_size": 0.9, "mean_absolute_difference_in_changes_between_members_as_percent_of_their_mean_size": 12.9}, "PBEsol against r²SCAN+rVV10": {"on_each_member's_sign": {"agree": 3, "disagree": 0}, "on_each_pair's_order": {"agree": 3, "disagree": 0}, "mean_difference": -0.463, "mean_absolute_difference_as_percent_of_the_mean_size": 11.2, "mean_absolute_difference_in_changes_between_members_as_percent_of_their_mean_size": 22.6}, "LDA against r²SCAN+rVV10": {"on_each_member's_sign": {"agree": 3, "disagree": 0}, "on_each_pair's_order": {"agree": 3, "disagree": 0}, "mean_difference": -0.45, "mean_absolute_difference_as_percent_of_the_mean_size": 10.9, "mean_absolute_difference_in_changes_between_members_as_percent_of_their_mean_size": 21.0}, "HSE06 against r²SCAN+rVV10": {"on_each_member's_sign": {"agree": 3, "disagree": 0}, "on_each_pair's_order": {"agree": 3, "disagree": 0}, "mean_difference": 1.14, "mean_absolute_difference_as_percent_of_the_mean_size": 27.4, "mean_absolute_difference_in_changes_between_members_as_percent_of_their_mean_size": 1.6}}}, {"quantity": "the barrier to uniform reversal by the tetragonal structure, in meV per formula unit", "methods_and_checks": ["DFT, from structures that the learned potential PET-MAD proposed. Each semilocal functional has its own relaxations, and any other method is a single point on those of r²SCAN+rVV10. A barrier is its top over the starting state, so it leaves out the larger climb from any lower structure on the way. Barriers have no measured values. The nearest checks against measurements follow, for r²SCAN+rVV10. The steepest slope of a uniform reversal's energy against its polarisation, on the route where it's least, against the coercive fields along c of (111) HfO2 films with Ce, Y or Zr: 7.7 times as large on 5 values (mark 50%). This missed our marks. Films switch by nuclei and moving walls."], "members": [{"member": "n = 0 (Zr24Hf8O64)", "r²SCAN+rVV10": 51.6, "r²SCAN": 50.5, "PBEsol": 49.9, "LDA": 47.3, "HSE06": 49.8}, {"member": "n = 1 (Zr23Hf7Sc2O63)", "r²SCAN+rVV10": 35.2, "r²SCAN": 35.5, "PBEsol": 34.3, "LDA": 30.1, "HSE06": 34.9}, {"member": "n = 2 (Zr21Hf7Sc4O62)", "note": "Its own record lists a doubt. The free path reaches the same state as the route by the tetragonal structure over a lower top whose rows are also in step, so that band's barrier may be only an upper bound. The rest of the free path needn't be uniform, though.", "r²SCAN": 16.6, "PBEsol": 13.8, "LDA": 11.6, "HSE06": 15.1}]}, {"quantity": "the barrier to uniform reversal across the cation planes, in meV per formula unit", "methods_and_checks": ["DFT, from structures that the learned potential PET-MAD proposed. Each semilocal functional has its own relaxations, and any other method is a single point on those of r²SCAN+rVV10. A barrier is its top over the starting state, so it leaves out the larger climb from any lower structure on the way. Barriers have no measured values. The nearest checks against measurements follow, for r²SCAN+rVV10. The steepest slope of a uniform reversal's energy against its polarisation, on the route where it's least, against the coercive fields along c of (111) HfO2 films with Ce, Y or Zr: 7.7 times as large on 5 values (mark 50%). This missed our marks. Films switch by nuclei and moving walls."], "members": [{"member": "n = 0 (Zr24Hf8O64)", "r²SCAN+rVV10": 138.6, "r²SCAN": 152.0, "PBEsol": 143.6, "LDA": 139.5, "HSE06": 172.6}, {"member": "n = 1 (Zr23Hf7Sc2O63)", "r²SCAN+rVV10": 139.8, "r²SCAN": 150.2, "PBEsol": 141.5, "LDA": 139.9, "HSE06": 168.8}, {"member": "n = 2 (Zr21Hf7Sc4O62)", "r²SCAN+rVV10": 171.1, "r²SCAN": 178.0, "PBEsol": 168.9, "LDA": 173.4, "HSE06": 195.7}], "agreement": {"margin": 2.0, "all methods": {"on_each_member's_sign": {"agree": 3, "disagree": 0}, "on_each_pair's_order": {"agree": 2, "disagree": 0, "too_close_to_tell": 1}}, "r²SCAN against r²SCAN+rVV10": {"on_each_member's_sign": {"agree": 3, "disagree": 0}, "on_each_pair's_order": {"agree": 2, "disagree": 0, "too_close_to_tell": 1}, "mean_difference": 10.2, "mean_absolute_difference_as_percent_of_the_mean_size": 6.8, "mean_absolute_difference_in_changes_between_members_as_percent_of_their_mean_size": 20.0}, "PBEsol against r²SCAN+rVV10": {"on_each_member's_sign": {"agree": 3, "disagree": 0}, "on_each_pair's_order": {"agree": 2, "disagree": 0, "too_close_to_tell": 1}, "mean_difference": 1.5, "mean_absolute_difference_as_percent_of_the_mean_size": 2.0, "mean_absolute_difference_in_changes_between_members_as_percent_of_their_mean_size": 22.2}, "LDA against r²SCAN+rVV10": {"on_each_member's_sign": {"agree": 3, "disagree": 0}, "on_each_pair's_order": {"agree": 2, "disagree": 0, "too_close_to_tell": 1}, "mean_difference": 1.1, "mean_absolute_difference_as_percent_of_the_mean_size": 0.7, "mean_absolute_difference_in_changes_between_members_as_percent_of_their_mean_size": 6.8}, "HSE06 against r²SCAN+rVV10": {"on_each_member's_sign": {"agree": 3, "disagree": 0}, "on_each_pair's_order": {"agree": 2, "disagree": 0, "too_close_to_tell": 1}, "mean_difference": 29.2, "mean_absolute_difference_as_percent_of_the_mean_size": 19.5, "mean_absolute_difference_in_changes_between_members_as_percent_of_their_mean_size": 28.9}}}, {"quantity": "the barrier on the lowest free path found, in meV per formula unit", "methods_and_checks": ["DFT, from structures that the learned potential PET-MAD proposed. Each semilocal functional has its own relaxations, and any other method is a single point on those of r²SCAN+rVV10. A barrier is its top over the starting state, so it leaves out the larger climb from any lower structure on the way. On a free path the rows of atoms needn't reverse in step, so its barrier depends on the cell's size. The main method is r²SCAN+rVV10. The other methods have only the saddle that is highest in the main one. Barriers have no measured values. The nearest checks against measurements follow, for r²SCAN+rVV10. The steepest slope of a uniform reversal's energy against its polarisation, on the route where it's least, against the coercive fields along c of (111) HfO2 films with Ce, Y or Zr: 7.7 times as large on 5 values (mark 50%). This missed our marks. Films switch by nuclei and moving walls."], "members": [{"member": "n = 0 (Zr24Hf8O64)", "note": "Its rows are in step at its top.", "r²SCAN+rVV10": 51.1, "r²SCAN": 50.1, "PBEsol": 49.3, "LDA": 45.7, "HSE06": 49.4}, {"member": "n = 1 (Zr23Hf7Sc2O63)", "note": "Its rows are in step at its top.", "r²SCAN+rVV10": 32.6, "r²SCAN": 33.4, "PBEsol": 31.8, "LDA": 27.1, "HSE06": 32.6}, {"member": "n = 2 (Zr21Hf7Sc4O62)", "note": "Its rows are in step at its top.", "r²SCAN+rVV10": 12.8, "r²SCAN": 14.1, "PBEsol": 11.7, "LDA": 9.2, "HSE06": 13.3}], "agreement": {"margin": 2.0, "all methods": {"on_each_member's_sign": {"agree": 3, "disagree": 0}, "on_each_pair's_order": {"agree": 3, "disagree": 0}}, "r²SCAN against r²SCAN+rVV10": {"on_each_member's_sign": {"agree": 3, "disagree": 0}, "on_each_pair's_order": {"agree": 3, "disagree": 0}, "mean_difference": 0.367, "mean_absolute_difference_as_percent_of_the_mean_size": 3.2, "mean_absolute_difference_in_changes_between_members_as_percent_of_their_mean_size": 6.0}, "PBEsol against r²SCAN+rVV10": {"on_each_member's_sign": {"agree": 3, "disagree": 0}, "on_each_pair's_order": {"agree": 3, "disagree": 0}, "mean_difference": -1.23, "mean_absolute_difference_as_percent_of_the_mean_size": 3.8, "mean_absolute_difference_in_changes_between_members_as_percent_of_their_mean_size": 2.6}, "LDA against r²SCAN+rVV10": {"on_each_member's_sign": {"agree": 3, "disagree": 0}, "on_each_pair's_order": {"agree": 3, "disagree": 0}, "mean_difference": -4.83, "mean_absolute_difference_as_percent_of_the_mean_size": 15.0, "mean_absolute_difference_in_changes_between_members_as_percent_of_their_mean_size": 5.0}, "HSE06 against r²SCAN+rVV10": {"on_each_member's_sign": {"agree": 3, "disagree": 0}, "on_each_pair's_order": {"agree": 3, "disagree": 0}, "mean_difference": -0.4, "mean_absolute_difference_as_percent_of_the_mean_size": 2.3, "mean_absolute_difference_in_changes_between_members_as_percent_of_their_mean_size": 5.7}}}, {"quantity": "the polarisation that reverses by the tetragonal structure, in μC/cm²", "methods_and_checks": ["DFT, from structures that the learned potential PET-MAD proposed. Each semilocal functional has its own relaxations, and any other method is a single point on those of r²SCAN+rVV10. The nearest checks against measurements follow, for r²SCAN+rVV10. The polarisation by the tetragonal route, against spontaneous ones inferred from Y-doped HfO2 films: 12% off on 3 values (mark 20%). This met our marks. That polarisation, against √3 times the remanent one of (111) HfO2 films with Ce, Y or Zr: 2.1 times as large on 5 values (mark 20%); the changes are 46% off; 2 of 2 go the right way. This missed our marks. A remanent value counts only the part of a film that is polar and switches."], "members": [{"member": "n = 0 (Zr24Hf8O64)", "r²SCAN+rVV10": 53.7, "r²SCAN": 51.8, "PBEsol": 54.4, "LDA": 56.5}, {"member": "n = 1 (Zr23Hf7Sc2O63)", "r²SCAN+rVV10": 49.7, "r²SCAN": 48.0, "PBEsol": 50.4, "LDA": 52.2}, {"member": "n = 2 (Zr21Hf7Sc4O62)", "r²SCAN+rVV10": 41.1, "r²SCAN": 39.9, "PBEsol": 41.8, "LDA": 40.2}], "agreement": {"margin": 0.3, "all methods": {"on_each_member's_sign": {"agree": 3, "disagree": 0}, "on_each_pair's_order": {"agree": 3, "disagree": 0}}, "r²SCAN against r²SCAN+rVV10": {"on_each_member's_sign": {"agree": 3, "disagree": 0}, "on_each_pair's_order": {"agree": 3, "disagree": 0}, "mean_difference": -1.6, "mean_absolute_difference_as_percent_of_the_mean_size": 3.3, "mean_absolute_difference_in_changes_between_members_as_percent_of_their_mean_size": 5.6}, "PBEsol against r²SCAN+rVV10": {"on_each_member's_sign": {"agree": 3, "disagree": 0}, "on_each_pair's_order": {"agree": 3, "disagree": 0}, "mean_difference": 0.7, "mean_absolute_difference_as_percent_of_the_mean_size": 1.5, "mean_absolute_difference_in_changes_between_members_as_percent_of_their_mean_size": 0.0}, "LDA against r²SCAN+rVV10": {"on_each_member's_sign": {"agree": 3, "disagree": 0}, "on_each_pair's_order": {"agree": 3, "disagree": 0}, "mean_difference": 1.47, "mean_absolute_difference_as_percent_of_the_mean_size": 4.3, "mean_absolute_difference_in_changes_between_members_as_percent_of_their_mean_size": 29.4}}}, {"quantity": "the polarisation that reverses across the cation planes, in μC/cm²", "methods_and_checks": ["DFT, from structures that the learned potential PET-MAD proposed. Each semilocal functional has its own relaxations, and any other method is a single point on those of r²SCAN+rVV10. The nearest checks against measurements follow, for r²SCAN+rVV10. The polarisation by the tetragonal route, against spontaneous ones inferred from Y-doped HfO2 films: 12% off on 3 values (mark 20%). This met our marks. That polarisation, against √3 times the remanent one of (111) HfO2 films with Ce, Y or Zr: 2.1 times as large on 5 values (mark 20%); the changes are 46% off; 2 of 2 go the right way. This missed our marks. A remanent value counts only the part of a film that is polar and switches."], "members": [{"member": "n = 0 (Zr24Hf8O64)", "r²SCAN+rVV10": 66.9, "r²SCAN": 68.2, "PBEsol": 66.6, "LDA": 66.4}, {"member": "n = 1 (Zr23Hf7Sc2O63)", "r²SCAN+rVV10": 66.5, "r²SCAN": 67.6, "PBEsol": 66.3, "LDA": 66.3}, {"member": "n = 2 (Zr21Hf7Sc4O62)", "r²SCAN+rVV10": 73.4, "r²SCAN": 73.8, "PBEsol": 73.1, "LDA": 77.2}], "agreement": {"margin": 0.3, "all methods": {"on_each_member's_sign": {"agree": 3, "disagree": 0}, "on_each_pair's_order": {"agree": 2, "disagree": 0, "too_close_to_tell": 1}}, "r²SCAN against r²SCAN+rVV10": {"on_each_member's_sign": {"agree": 3, "disagree": 0}, "on_each_pair's_order": {"agree": 3, "disagree": 0}, "mean_difference": 0.933, "mean_absolute_difference_as_percent_of_the_mean_size": 1.4, "mean_absolute_difference_in_changes_between_members_as_percent_of_their_mean_size": 13.0}, "PBEsol against r²SCAN+rVV10": {"on_each_member's_sign": {"agree": 3, "disagree": 0}, "on_each_pair's_order": {"agree": 2, "disagree": 0, "too_close_to_tell": 1}, "mean_difference": -0.267, "mean_absolute_difference_as_percent_of_the_mean_size": 0.4, "mean_absolute_difference_in_changes_between_members_as_percent_of_their_mean_size": 1.4}, "LDA against r²SCAN+rVV10": {"on_each_member's_sign": {"agree": 3, "disagree": 0}, "on_each_pair's_order": {"agree": 2, "disagree": 0, "too_close_to_tell": 1}, "mean_difference": 1.03, "mean_absolute_difference_as_percent_of_the_mean_size": 2.2, "mean_absolute_difference_in_changes_between_members_as_percent_of_their_mean_size": 62.3}}}]}